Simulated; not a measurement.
{"formula": "NbPdGa2", "space_group": "P4/mmm", "property": "electric field gradients and quadrupole couplings", "method": {"name": "r²SCAN", "program": "our DFT code", "known_error": "In our tests on 74 crystals, 83 quadrupole couplings of various elements lay typically 10% from the measured ones, and within 25% four times in five, though small ones can be far off."}, "notes": ["The gradients are for atoms at rest. Vzz is the tensor's principal value of largest size. A coupling is the size of eQVzz/h, for the isotope's tabulated quadrupole moment Q (Stone, IAEA, INDC(NDS)-0833, 2021).", "The gradient at Pd is what is left of large parts that cancel. In our repeats of gradients over 0.3 × 10²¹ V/m² that passed our other checks, our DFT code's and VASP's sizes differed by over a quarter at 3 of 36 sites of Pd and 12 of 55 of Pt."], "caution": "Some of these results are doubtful; see the notes after them.", "values": {"sites": {"Nb": {"Vzz_1e21_V_per_m2": 5.82, "asymmetry": 0.0, "isotope": "93Nb", "quadrupole_coupling_size_MHz": 45.0, "highest_NQR_line_MHz": 7.5}, "Pd": {"Vzz_1e21_V_per_m2": 5.15, "asymmetry": 0.0, "isotope": "105Pd", "quadrupole_coupling_size_MHz": 82.2, "highest_NQR_line_MHz": 24.6}, "Ga": {"Vzz_1e21_V_per_m2": -3.67, "asymmetry": 0.0, "Vzz_axis": "along c", "isotope": "69Ga", "quadrupole_coupling_size_MHz": 15.2, "highest_NQR_line_MHz": 7.58}}}, "structure": {"cell": {"a": 2.927, "c": 7.181}, "sites": [["Nb", "1a", 0, 0, 0], ["Pd", "1b", 0, 0, 0.5], ["Ga", "2h", 0.5, 0.5, 0.2709]], "relaxed_in": "r²SCAN", "starting_structure": "a calculated one from the Alexandria database"}, "ground_state": {"method": "r²SCAN", "program": "our DFT code", "energy_above_hull_meV_per_atom": 90, "magnetic_order": "none"}, "notes_on_the_results": {"notes": ["By Löwdin's projections, Ga's p orbital along the axis of Vzz holds 0.81 electrons, and the two across it 0.73 each on average. These counts move charge from anions to cations, so they compare only between sites with like neighbours, and to about 0.03 electron. In our tests an imbalance of under 0.2 electron followed the gradient poorly.", "At Nb and Pd, a coarser mesh of k-points may change the gradient by up to a quarter, or by 0.04 × 10²¹ V/m² where it is small."]}, "run_times": {"this_property": ["Our DFT code, r²SCAN single point with electric field gradients (4 atoms, 15,884 k-points): 19 s on 16 vCPUs (Intel Xeon).", "Our DFT code, r²SCAN single point with electric field gradients (4 atoms, 6,272 k-points): 21 s on 4 vCPUs (Intel Xeon).", "Our DFT code, r²SCAN single point (4 atoms, 3,468 k-points): 27 s on 4 vCPUs (Intel Xeon).", "Together these used 8.3 vCPU-minutes."]}}